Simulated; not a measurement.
{"formula": "Rb3YF6", "space_group": "Fm-3m", "property": "orbital make-up of the electronic states", "method": {"name": "r²SCAN, with Löwdin's projections of the states", "program": "our DFT code", "known_error": "In our tests on 61 crystals, our DFT code and VASP agreed within 0.05 eV on a centre and 1 point on a share nine times in ten, but another choice of orbitals often changes a share by 10 to 60% of itself, and typically moves a centre by 0.1 eV, or by 0.3 for an early metal's d and 0.7 for a metal's p."}, "notes": ["Our DFT code projects the states on free atoms' orbitals, made orthogonal by Löwdin's method, and our own script averages over energy, so counts and shares are approximate.", "A shell's centre is the mean energy of the middle 80% of its filled states, over all its element's atoms, and its marks are the means around their 10% and 90% points. Its count includes its share of the bonds, so a formally empty shell has one too.", "What a shell has below the lowest energy that is counted, as in the 2s bands of N, O and F, is left out, so its count can be short.", "Energies are from the valence-band top, and states are counted down to −12 eV, or −17 for Rb 4p. A shell may have gaps between its marks, so its centre is a mean and needn't be a level. Weight in a distant band can pull a mark far out, and the centre too.", "The shares of the highest filled and the lowest empty state are means over any states that are degenerate with them. Those within 0.3 eV can differ, since a flatter band nearby can outweigh that state.", "The d shell of Y is wide enough to take in part of the neighbours' states, so its weight in the filled states can be too high.", "These states are calculated without spin–orbit coupling, which would split Rb 4p.", "The remaining notes are on the crystal's structure and ground state.", "The gap of a halide in r²SCAN is typically 25 to 35% too narrow, by our tests."], "caution": "Some of these results are doubtful; see the notes after them.", "values": {"filled_shells": {"Rb 4p": {"electrons_per_atom": 6.0, "centre_eV": -7.25, "lower_mark_eV": -7.8, "upper_mark_eV": -6.0}, "Y 4d": {"electrons_per_atom": 1.1, "centre_eV": -1.2, "lower_mark_eV": -1.5, "upper_mark_eV": -1.1}, "F 2p": {"electrons_per_atom": 5.7, "centre_eV": -0.6, "lower_mark_eV": -1.3, "upper_mark_eV": -0.1}}, "shares_within_0.3_eV_of_the_valence_band_top_percent": {"F 2p": 97, "the rest": 3}, "shares_within_0.3_eV_of_the_conduction_band_bottom_percent": {"F 2p": 1, "the rest": 99}, "shares_of_the_highest_filled_state_percent": {"F 2p": 93, "the rest": 7}, "shares_of_the_lowest_empty_state_percent": {"the rest": 100}}, "structure": {"cell": {"a": 9.566}, "sites": [["Rb", "4a", 0, 0, 0], ["Rb", "8c", 0.25, 0.25, 0.25], ["Y", "4b", 0.5, 0.5, 0.5], ["F", "24e", 0.2745, 0, 0]], "relaxed_in": "r²SCAN", "starting_structure": "a calculated one from the Materials Cloud three-dimensional crystals database, as copied in the data set Massive Atomic Diversity"}, "ground_state": {"method": "r²SCAN", "program": "our DFT code", "energy_above_hull_meV_per_atom": 66, "magnetic_order": "none"}, "notes_on_the_results": {"notes": ["The highest energy at which Rb 4p holds most of the states is −6.00 eV, and the next band begins 4.45 eV above that.", "The rest of the states lies in shells that aren't named, such as most elements' outer s, or in no orbital, as between the atoms. At the conduction-band bottom it is so large that the named shells are a poor description. Most metals' empty p shells aren't projected on, so their neighbours' counts and shares take in part of that weight.", "The remaining notes are on the crystal's structure and ground state.", "Another structure of this formula, one built by analogy with a form of K₃YF₆, in space group P2_1/c, lies 57 meV per atom below the crystal."]}, "run_times": {"this_property": ["Our DFT code, r²SCAN single point with density of states (10 atoms, 5×5×5 k-mesh, 10×10×10 k-mesh for the density of states): 7 s on 16 vCPUs (AMD EPYC)."]}}